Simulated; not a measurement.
{"formula": "MnScInSe3", "space_group": "P2_1/m", "property": "magnetic ground state among collinear orders", "method": {"name": "r²SCAN+rVV10", "program": "dft", "known_error": "On insulators without a U in our tests, it told rightly whether a magnet has a net moment or is an antiferromagnet in 124 of 135, missed measured ordered moments by 0.4 μB on average, and gave an order to 9 of 22 that really have none. Its competing phases and elements may have used any of our builds. Put on one zero, their energies agreed within 0.13 meV per atom in nine of ten, but about one magnetic run in fifty ended in another state."}, "notes": ["The moments are spins alone, and a site's is that within a sphere whose radius is about 0.4 of its atom's shortest bond.", "Without a U, the gap in r²SCAN+rVV10 of a compound with moments on an open d shell can be several times too narrow."], "caution": "Some of these results are doubtful; see the notes after them.", "structure": {"cell": {"a": 7.825, "b": 3.919, "c": 10.546, "beta": 109.54}, "sites": [["Mn", "2e", 0.0531, 0.25, 0.1101], ["Sc", "2e", 0.6887, 0.25, 0.6356], ["In", "2e", 0.2831, 0.25, 0.7858], ["Se", "2e", 0.0671, 0.25, 0.3483], ["Se", "2e", 0.5586, 0.25, 0.3695], ["Se", "2e", 0.7597, 0.25, 0.9193]], "relaxed_in": "r²SCAN+rVV10", "starting_structure": "a calculated one from the Open Quantum Materials Database"}, "values": {"magnetic_order": "antiferromagnetic", "kind_of_order_is_decided_in_this_method": true, "net_moment_μB_per_formula_unit": 0.0, "site_moments_μB": {"Mn": [4.06, -4.06]}, "list_of_orders": [{"order": "the ground state's order (spins opposed in all of the Mn–Mn pairs at 3.12 Å, none at 7.71 Å and all at 8.55 Å)", "energy_meV_per_magnetic_atom": -173}, {"order": "spins opposed in all of the Mn–Mn pairs at 3.12 Å, all at 7.71 Å and none at 8.55 Å", "energy_meV_per_magnetic_atom": -173}, {"order": "spins opposed in all of the Mn–Mn pairs at 3.12 Å, all at 7.71 Å and all at 8.55 Å", "energy_meV_per_magnetic_atom": -173}, {"order": "spins opposed in all of the Mn–Mn pairs at 3.12 Å, none at 7.71 Å and none at 8.55 Å", "energy_meV_per_magnetic_atom": -171}, {"order": "parallel spins", "energy_meV_per_magnetic_atom": 0}]}, "ground_state": {"method": "r²SCAN+rVV10", "program": "dft", "energy_above_hull_meV_per_atom": 71}, "notes_on_the_results": {"notes": ["By their coarse meshes of k-points, the list's energies can be several meV off.", "Spins are opposed in all of the Mn–Mn pairs at 2.94 Å and in none at 3.92 Å. The spins form alternating (001) layers, 2.2 to 7.8 Å apart.", "This is the lowest state found from ten collinear starts. The list's distances and energies, per Mn, are from rougher runs with fewer k-points, on the structure relaxed from parallel spins. With the two compared states relaxed and with the full k-points, this state lies 209 meV per Mn below parallel spins. The list leaves out further states, from −142 up."]}}